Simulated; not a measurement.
{"series": "Wet etching by HCl, with 3 further water molecules: Si–OSi(OH)₃, with OH or CH₃ on the centre", "what_changes": "the number of CH₃ groups on the centre", "about": "These values are gathered from the members' own records, and the series may have further members that aren't given here. A pair of members is compared in the methods that have both. The methods disagree on it if two put it in opposite orders, each by more than any stated margin, and it's otherwise too close to tell if one is within that margin. Signs are counted likewise. A percentage is null where the mean size is within the margin. Agreement between methods doesn't show that they're right.", "quantities": [{"quantity": "the free-energy barrier at 25 °C, in kJ/mol, as the largest rise from the separate reactants, their complex or an intermediate", "methods_and_checks": ["Each cluster is a free molecule, whose name gives the bond that breaks after a dash, or as atoms 1 and 2 of its SMILES, and one step's rate isn't a film's etch rate. The functionals' values are def2-TZVPD single points by PySCF 2.15.1, in SMD water unless another continuum is named, on B3LYP-D4's structures, which a learned potential proposed, and with B3LYP-D4's vibrations. Any CCSD(T) is Psi4 1.11's DLPNO, with MP2's correction to the basis limit and ωB97M-V's solvation. The separate reactants are the cluster alone, and the etchant with its waters, each at 1 mol/L but for water, which is pure. Every method's barrier is along the path whose top is the lowest found by ωB97M-V, though it may start from a minimum beside that path, and every method's highest free energy is on that same path, which needn't be the lowest by the other methods. These calculations missed their check against measurements. ωB97M-V's barriers are 13 kJ/mol (17%) off on average for molecules in water, and order 49 of 53 clearly different pairs rightly, but its differences are about as far off as the measured ones are large. Against films' etch rates it's 27 kJ/mol (30%) off for Si, Ge and their compounds, and 44 (54%) too low for metals' oxides. It orders only 24 of 35 clear pairs of films rightly, and wrongly makes nitride faster than silica in dilute HF, and Ge slower than Si in H₂O₂.", "The etchant's parts start together, and the cost of bringing them together from a dilute bath is left out."], "members": [{"member": "Si(OH)₃–OSi(OH)₃", "note": "Associative. Its zero leaves out the coming together of Cl⁻ and H₃O⁺ from a dilute bath, whose free energy is +22 kJ/mol by ωB97M-V at 1 mol/L, from three waters round each.", "ωB97M-V": 79.6, "PBE0-D3(BJ)": 92.5, "r²SCAN-D4": 92.8, "LC-ωPBE-D3(BJ)": 82.5, "ωB97M-V in C-PCM": 76.5}, {"member": "Si(CH₃)₃–OSi(OH)₃", "note": "Direct. Its zero leaves out the coming together of Cl⁻ and H₃O⁺ from a dilute bath, whose free energy is +22 kJ/mol by ωB97M-V at 1 mol/L, from three waters round each.", "ωB97M-V": 95.7, "PBE0-D3(BJ)": 104.9, "r²SCAN-D4": 107.5, "LC-ωPBE-D3(BJ)": 104.3, "ωB97M-V in C-PCM": 91.5}], "agreement": {"margin": 4.0, "all methods": {"on_each_member's_sign": {"agree": 2, "disagree": 0}, "on_each_pair's_order": {"agree": 1, "disagree": 0}}, "PBE0-D3(BJ) against ωB97M-V": {"on_each_member's_sign": {"agree": 2, "disagree": 0}, "on_each_pair's_order": {"agree": 1, "disagree": 0}, "mean_difference": 11.1, "mean_absolute_difference_as_percent_of_the_mean_size": 12.6, "mean_absolute_difference_in_changes_between_members_as_percent_of_their_mean_size": 23.0}, "r²SCAN-D4 against ωB97M-V": {"on_each_member's_sign": {"agree": 2, "disagree": 0}, "on_each_pair's_order": {"agree": 1, "disagree": 0}, "mean_difference": 12.5, "mean_absolute_difference_as_percent_of_the_mean_size": 14.3, "mean_absolute_difference_in_changes_between_members_as_percent_of_their_mean_size": 8.7}, "LC-ωPBE-D3(BJ) against ωB97M-V": {"on_each_member's_sign": {"agree": 2, "disagree": 0}, "on_each_pair's_order": {"agree": 1, "disagree": 0}, "mean_difference": 5.75, "mean_absolute_difference_as_percent_of_the_mean_size": 6.6, "mean_absolute_difference_in_changes_between_members_as_percent_of_their_mean_size": 35.4}, "ωB97M-V in C-PCM against ωB97M-V": {"on_each_member's_sign": {"agree": 2, "disagree": 0}, "on_each_pair's_order": {"agree": 1, "disagree": 0}, "mean_difference": -3.65, "mean_absolute_difference_as_percent_of_the_mean_size": 4.2, "mean_absolute_difference_in_changes_between_members_as_percent_of_their_mean_size": 6.8}}}, {"quantity": "the path's highest free energy above the separate reactants at 25 °C, in kJ/mol", "methods_and_checks": ["Each cluster is a free molecule, whose name gives the bond that breaks after a dash, or as atoms 1 and 2 of its SMILES, and one step's rate isn't a film's etch rate. The functionals' values are def2-TZVPD single points by PySCF 2.15.1, in SMD water unless another continuum is named, on B3LYP-D4's structures, which a learned potential proposed, and with B3LYP-D4's vibrations. Any CCSD(T) is Psi4 1.11's DLPNO, with MP2's correction to the basis limit and ωB97M-V's solvation. The separate reactants are the cluster alone, and the etchant with its waters, each at 1 mol/L but for water, which is pure. Every method's barrier is along the path whose top is the lowest found by ωB97M-V, though it may start from a minimum beside that path, and every method's highest free energy is on that same path, which needn't be the lowest by the other methods. These calculations missed their check against measurements. ωB97M-V's barriers are 13 kJ/mol (17%) off on average for molecules in water, and order 49 of 53 clearly different pairs rightly, but its differences are about as far off as the measured ones are large. Against films' etch rates it's 27 kJ/mol (30%) off for Si, Ge and their compounds, and 44 (54%) too low for metals' oxides. It orders only 24 of 35 clear pairs of films rightly, and wrongly makes nitride faster than silica in dilute HF, and Ge slower than Si in H₂O₂.", "The etchant's parts start together, and the cost of bringing them together from a dilute bath is left out."], "members": [{"member": "Si(OH)₃–OSi(OH)₃", "ωB97M-V": 78.3, "PBE0-D3(BJ)": 84.0, "r²SCAN-D4": 85.4, "LC-ωPBE-D3(BJ)": 81.6, "ωB97M-V in C-PCM": 75.8}, {"member": "Si(CH₃)₃–OSi(OH)₃", "ωB97M-V": 95.7, "PBE0-D3(BJ)": 104.9, "r²SCAN-D4": 107.5, "LC-ωPBE-D3(BJ)": 104.3, "ωB97M-V in C-PCM": 91.5}], "agreement": {"margin": 4.0, "all methods": {"on_each_member's_sign": {"agree": 2, "disagree": 0}, "on_each_pair's_order": {"agree": 1, "disagree": 0}}, "PBE0-D3(BJ) against ωB97M-V": {"on_each_member's_sign": {"agree": 2, "disagree": 0}, "on_each_pair's_order": {"agree": 1, "disagree": 0}, "mean_difference": 7.45, "mean_absolute_difference_as_percent_of_the_mean_size": 8.6, "mean_absolute_difference_in_changes_between_members_as_percent_of_their_mean_size": 20.1}, "r²SCAN-D4 against ωB97M-V": {"on_each_member's_sign": {"agree": 2, "disagree": 0}, "on_each_pair's_order": {"agree": 1, "disagree": 0}, "mean_difference": 9.45, "mean_absolute_difference_as_percent_of_the_mean_size": 10.9, "mean_absolute_difference_in_changes_between_members_as_percent_of_their_mean_size": 27.0}, "LC-ωPBE-D3(BJ) against ωB97M-V": {"on_each_member's_sign": {"agree": 2, "disagree": 0}, "on_each_pair's_order": {"agree": 1, "disagree": 0}, "mean_difference": 5.95, "mean_absolute_difference_as_percent_of_the_mean_size": 6.8, "mean_absolute_difference_in_changes_between_members_as_percent_of_their_mean_size": 30.5}, "ωB97M-V in C-PCM against ωB97M-V": {"on_each_member's_sign": {"agree": 2, "disagree": 0}, "on_each_pair's_order": {"agree": 1, "disagree": 0}, "mean_difference": -3.35, "mean_absolute_difference_as_percent_of_the_mean_size": 3.9, "mean_absolute_difference_in_changes_between_members_as_percent_of_their_mean_size": 9.8}}}, {"quantity": "the free energy of the whole reaction with the neutral reagent, between separate molecules with no explicit water at 25 °C, in kJ/mol", "methods_and_checks": ["Each cluster is a free molecule, whose name gives the bond that breaks after a dash, or as atoms 1 and 2 of its SMILES, and one step's rate isn't a film's etch rate. The functionals' values are def2-TZVPD single points by PySCF 2.15.1, in SMD water unless another continuum is named, on B3LYP-D4's structures, which a learned potential proposed, and with B3LYP-D4's vibrations. Any CCSD(T) is Psi4 1.11's DLPNO, with MP2's correction to the basis limit and ωB97M-V's solvation. The separate reactants are the cluster alone, and the etchant with its waters, each at 1 mol/L but for water, which is pure.", "Against eight measured equilibria, ωB97M-V's net reactions are 28 kJ/mol (109%) too favourable for the four in which HF replaces a borate's OH, and 6 (47%) off on average for the rest."], "members": [{"member": "Si(OH)₃–OSi(OH)₃", "ωB97M-V": 9.8, "PBE0-D3(BJ)": 4.8, "r²SCAN-D4": 8.6, "LC-ωPBE-D3(BJ)": 9.8, "CCSD(T)": 12.0, "ωB97M-V in C-PCM": 16.2}, {"member": "Si(CH₃)₃–OSi(OH)₃", "ωB97M-V": -8.8, "PBE0-D3(BJ)": -13.9, "r²SCAN-D4": -9.6, "LC-ωPBE-D3(BJ)": -7.9, "CCSD(T)": -8.4, "ωB97M-V in C-PCM": -2.7}], "agreement": {"margin": 4.0, "all methods": {"on_each_member's_sign": {"agree": 1, "disagree": 0, "too_close_to_tell": 1}, "on_each_pair's_order": {"agree": 1, "disagree": 0}}, "PBE0-D3(BJ) against ωB97M-V": {"on_each_member's_sign": {"agree": 2, "disagree": 0}, "on_each_pair's_order": {"agree": 1, "disagree": 0}, "mean_difference": -5.05, "mean_absolute_difference_as_percent_of_the_mean_size": 54.3, "mean_absolute_difference_in_changes_between_members_as_percent_of_their_mean_size": 0.5}, "r²SCAN-D4 against ωB97M-V": {"on_each_member's_sign": {"agree": 2, "disagree": 0}, "on_each_pair's_order": {"agree": 1, "disagree": 0}, "mean_difference": -1.0, "mean_absolute_difference_as_percent_of_the_mean_size": 10.8, "mean_absolute_difference_in_changes_between_members_as_percent_of_their_mean_size": 2.2}, "LC-ωPBE-D3(BJ) against ωB97M-V": {"on_each_member's_sign": {"agree": 2, "disagree": 0}, "on_each_pair's_order": {"agree": 1, "disagree": 0}, "mean_difference": 0.45, "mean_absolute_difference_as_percent_of_the_mean_size": 4.8, "mean_absolute_difference_in_changes_between_members_as_percent_of_their_mean_size": 4.8}, "CCSD(T) against ωB97M-V": {"on_each_member's_sign": {"agree": 2, "disagree": 0}, "on_each_pair's_order": {"agree": 1, "disagree": 0}, "mean_difference": 1.3, "mean_absolute_difference_as_percent_of_the_mean_size": 14.0, "mean_absolute_difference_in_changes_between_members_as_percent_of_their_mean_size": 9.7}, "ωB97M-V in C-PCM against ωB97M-V": {"on_each_member's_sign": {"agree": 1, "disagree": 0, "too_close_to_tell": 1}, "on_each_pair's_order": {"agree": 1, "disagree": 0}, "mean_difference": 6.25, "mean_absolute_difference_as_percent_of_the_mean_size": 67.2, "mean_absolute_difference_in_changes_between_members_as_percent_of_their_mean_size": 1.6}}}]}